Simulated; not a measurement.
{"formula": "Ti4WIr5", "space_group": "P4/mmm", "property": "electric field gradients and quadrupole couplings", "method": {"name": "r²SCAN", "program": "dft", "known_error": "These runs use's own PAW data, which differ from the ground state's."}, "notes": ["The gradients are for atoms at rest. Vzz is the tensor's principal value of largest size. A coupling is the size of eQVzz/h, for the isotope's tabulated quadrupole moment Q (Stone, IAEA, INDC(NDS)-0833, 2021). A site's number counts its element's sites in the structure's order.", "Spin–orbit coupling is left out, which can move the gradients at and beside W and Ir. In our tests it moved some heavy elements' by next to nothing, and Bi's in Bi₂Se₃ by over half.", "We haven't compared a gradient at W with measurement, so the known error doesn't cover it."], "caution": "Some of these results are doubtful; see the notes after them.", "values": {"sites": {"Ti1": {"Vzz_1e21_V_per_m2": -0.32, "asymmetry": 0.0, "isotope": "49Ti", "quadrupole_coupling_size_MHz": 1.91, "highest_NQR_line_MHz": 0.41}, "Ti2": {"Vzz_1e21_V_per_m2": -0.56, "asymmetry": 0.0, "isotope": "49Ti", "quadrupole_coupling_size_MHz": 3.36, "highest_NQR_line_MHz": 0.719}, "W": {"Vzz_1e21_V_per_m2": 8.16, "asymmetry": 0.0}, "Ir1": {"Vzz_1e21_V_per_m2": 12.7, "asymmetry": 0.0, "Vzz_axis": "along c", "isotope": "191Ir", "quadrupole_coupling_size_MHz": 251, "highest_NQR_line_MHz": 126}, "Ir2": {"Vzz_1e21_V_per_m2": -3.18, "asymmetry": 0.0, "Vzz_axis": "along c", "isotope": "191Ir", "quadrupole_coupling_size_MHz": 62.7, "highest_NQR_line_MHz": 31.3}, "Ir3": {"Vzz_1e21_V_per_m2": 13.5, "asymmetry": 0.0, "Vzz_axis": "along c", "isotope": "191Ir", "quadrupole_coupling_size_MHz": 266, "highest_NQR_line_MHz": 133}}}, "structure": {"cell": {"a": 2.875, "c": 17.977}, "sites": [["Ti", "2g", 0, 0, 0.2049], ["Ti", "2g", 0, 0, 0.4017], ["W", "1a", 0, 0, 0], ["Ir", "1d", 0.5, 0.5, 0.5], ["Ir", "2h", 0.5, 0.5, 0.1039], ["Ir", "2h", 0.5, 0.5, 0.3036]], "relaxed_in": "r²SCAN", "starting_structure": "a calculated one from the Alexandria database"}, "ground_state": {"method": "r²SCAN", "program": "dft", "energy_above_hull_meV_per_atom": 71, "magnetic_order": "none"}, "notes_on_the_results": {"notes": ["By Löwdin's projections in the DFT code, Ir1's d orbitals hold 7.99 electrons, and dxy + dx²−y² − (dxz + dyz)/2 − dz² is −0.07, with z along the axis of Vzz; Ir2's d orbitals hold 7.93 electrons, and dxy + dx²−y² − (dxz + dyz)/2 − dz² is −0.04, with z along the axis of Vzz; Ir3's d orbitals hold 7.99 electrons, and dxy + dx²−y² − (dxz + dyz)/2 − dz² is −0.07, with z along the axis of Vzz. These counts move charge from anions to cations, so they compare only between sites with like neighbours, and to about 0.03 electron. A positive imbalance makes Vzz more positive, but uneven p orbitals, which aren't counted, often outweigh it.", "The gradient at Ir1, Ir2 and Ir3 is less sure than the known error says.", "At Ti1, Ti2 and W, a coarser mesh of k-points may change the gradient by up to a quarter, or by 0.04 × 10²¹ V/m² where it is small."]}, "run_times": {"this_property": ["r²SCAN single point with electric field gradients (10 atoms, 2,646 k-points): 45 s on 4 vCPUs (Intel Xeon).", "r²SCAN single point with electric field gradients on a coarser k-mesh as a check (10 atoms, 1,296 k-points): 64 s on 4 vCPUs (Intel Xeon).", "r²SCAN single point (10 atoms, 576 k-points): 22 s on 4 vCPUs (AMD EPYC).", "Together these used 8.7 vCPU-minutes."]}}